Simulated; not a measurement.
{"formula": "Mg5In2Sn2", "space_group": "C2/m", "property": "plasma frequency and Fermi velocity", "method": {"name": "r²SCAN", "program": "The DFT code and BoltzTraP2 26.3.1", "known_error": "In our tests on 28 metals, its plasma frequencies missed the measured ones by 13% in the median and were mostly too high, most of all in the magnets Fe and FeSn, at 1.7 and 2.6 times the measured."}, "notes": ["BoltzTraP2 interpolated the bands from 2129 irreducible k-points. The sums over the Fermi surface are at 300 K, without spin–orbit coupling. The plasma frequency is Drude's, unscreened. All electrons are taken to have one mean free path λ, which isn't calculated. Correlations that make electrons heavier are left out."], "structure": {"cell": {"a": 15.712, "b": 4.479, "c": 6.257, "beta": 100.1}, "sites": [["Mg", "2a", 0, 0, 0], ["Mg", "4i", 0.1988, 0, 0.1132], ["Mg", "4i", 0.4092, 0, 0.6633], ["In", "4i", 0.1932, 0, 0.5982], ["Sn", "4i", 0.3985, 0, 0.1674]], "relaxed_in": "r²SCAN", "starting_structure": "a calculated one from the Alexandria database"}, "values": {"plasma_frequency_eV": 5.56, "rms_fermi_velocity_1e5_m_per_s": 8.79, "resistivity_times_mean_free_path_1e-16_ohm_m2": 14.9, "lowest_plasma_frequency_eV": 4.74, "highest_plasma_frequency_eV": 5.94, "resistivity_times_mean_free_path_along_best_axis_1e-16_ohm_m2": 13.1, "resistivity_times_mean_free_path_along_worst_axis_1e-16_ohm_m2": 19.5}, "ground_state": {"method": "r²SCAN", "program": "dft", "energy_above_hull_meV_per_atom": 114, "magnetic_order": "none"}, "notes_on_the_results": {"notes": ["The plasma frequency is 5.94 eV at 27° from c, 5.91 along b and 4.74 at 14° from [101], with a root mean square of 5.56. On their own k-mesh, these sums have 0.37 states per eV and atom at the Fermi level.", "The resistivity times λ is 13.1 × 10⁻¹⁶ Ω m² at 27° from c, 13.5 along b and 19.5 at 14° from [101], with a harmonic mean of 14.9."]}, "run_times": {"this_property": ["r²SCAN single point with band energies, 7 runs (9 atoms, 200 k-points): from 8 s (bands at 320 k-points) to 30 s (bands at 2,129 k-points) on 16 vCPUs, summing to 1.7 min.", "BoltzTraP2, band interpolation and Boltzmann transport, 4 runs (9 atoms, 6 bands): from 9 s (104 irreducible k-points) to 25 s (2,129 irreducible k-points) on 4 vCPUs (Intel Xeon), summing to 57 s.", "Together these used 31 vCPU-minutes."]}}